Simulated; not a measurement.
{"formula": "Cs2CdCl4", "space_group": "I4/mmm", "property": "band gap", "method": {"name": "HSE06, without phonons or spin–orbit coupling, but for the values that name the coupling", "program": "dft", "known_error": "In our tests on ten ionic halides to which it gave 4 to 6 eV, HSE06 was 1.1 to 2.6 eV narrower than the measured band gap."}, "notes": ["Coordinates of k are in the reciprocal axes of the conventional cell."], "caution": "The crystal's structure or ground state is in some doubt; see the notes after the results.", "structure": {"cell": {"a": 5.232, "c": 16.853}, "sites": [["Cs", "4e", 0, 0, 0.358], ["Cd", "2a", 0, 0, 0], ["Cl", "4c", 0, 0.5, 0], ["Cl", "4e", 0, 0, 0.1545]], "relaxed_in": "r²SCAN+rVV10", "starting_structure": "a measured one from the Crystallography Open Database"}, "values": {"band_gap_eV": 4.54, "gap_type": "indirect", "valence_top_at": "zone-boundary point k = (0.5, 0.5, 0.5)", "conduction_bottom_at": "Γ", "least_direct_gap_eV": 5.05, "least_direct_gap_at": "Γ", "band_gap_with_spin_orbit_eV": 4.53}, "measured": ["Measured on Cs2CdCl4 (Ruddlesden-Popper n=1, I4/mmm): optical gap 4.91 eV (nanostructure, 11 nm, diffuse reflectance UV-vis)."], "ground_state": {"method": "r²SCAN+rVV10", "program": "dft", "energy_above_hull_meV_per_atom": 0, "band_gap_eV": 3.82, "magnetic_order": "none"}, "notes_on_the_results": {"notes": ["The gap with spin–orbit coupling is HSE06's, less the 0.01 eV that the coupling takes from the gap in r²SCAN on this structure.", "The remaining notes are on the crystal's structure and ground state.", "Learned potentials relaxed some other structures of this formula and put them higher, and DFT didn't calculate them, so one may still be lower."]}, "run_times": {"this_property": ["HSE06 single point with band energies (7 atoms, 32 k-points, bands at 3 k-points): 12 s on 16 vCPUs (AMD EPYC).", "r²SCAN single point, 2 runs (7 atoms): 6 s (36 k-points) and 8 s (147 k-points) on 4 vCPUs (AMD EPYC).", "r²SCAN single point with band energies, 2 runs (7 atoms, 36 k-points): 7 s (bands at 14 k-points) and 9 s (bands at 50 k-points) on 4 vCPUs (AMD EPYC).", "r²SCAN+SOC single point with band energies (7 atoms, 36 k-points, with a search for the band edges over many further k-points): 8 s on 16 vCPUs (AMD EPYC).", "Together these used 7.3 vCPU-minutes.", "Of these, the runs added for a study of the band edges with spin–orbit coupling (methods run: r²SCAN, r²SCAN+SOC) used 4.1 vCPU-minutes.", "A calculation may also rest on runs that weren't added for it."]}}